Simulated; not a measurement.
{"formula": "CdGaSbS", "space_group": "R3m", "property": "point defect", "of": {"defect": "S vacancy"}, "method": {"name": "HSE06 supercell at one k-point, with the atoms held where r²SCAN+rVV10 left them after a search in PBEsol, and corrected for its size", "program": "VASP 6.6.1, with our DFT code for the band gap and the permittivities, and pydefect 0.10.1 for the correction", "known_error": "Seven anion vacancies' levels were 0.5 eV from measured ones on average."}, "notes": ["Charges from +2 to −2 were calculated, in a supercell of 48 atoms whose images lie 11.2 Å apart. There, at one mean-value k-point, away from Γ, VASP relaxed 14 defect structures with PBEsol, and then, with r²SCAN+rVV10, the best at each charge that the defect held. A relaxation stops, often at its first step in the second functional, once it is predicted to gain under 4 meV more in the first or 8 meV in the second, and that gain is counted. One that runs out of steps may have up to 50 meV left. The size correction (after Kumagai and Oba) uses a static permittivity of 11.7 to 12.4 by axis.", "The remaining notes are on the crystal's structure and ground state.", "Without spin–orbit coupling, a narrow gap in r²SCAN+rVV10 of a compound of Sb, Te, Hg or Tl can be too wide as well as too narrow.", "With spin–orbit coupling a gap in r²SCAN+rVV10 is usually too narrow, so it needn't be nearer the real one than the gap without."], "caution": "Some of these results are doubtful; see the notes after them.", "values": {"host_band_gap_eV": 0.91, "stable_charges": [2, 0], "further_charges_may_be_stable": true, "transition_levels": [{"charges": "+2/0", "above_valence_band_eV": 0.03, "below_conduction_band_eV": 0.88}]}, "structure": {"cell": {"a": 4.239, "c": 20.65}, "sites": [["Cd", "3a", 0, 0, 0], ["Ga", "3a", 0, 0, 0.489], ["Sb", "3a", 0, 0, 0.8655], ["S", "3a", 0, 0, 0.3762]], "relaxed_in": "r²SCAN+rVV10", "starting_structure": "a calculated one, made by putting other elements into a structure from the Materials Project or the Crystallography Open Database and relaxing it with the learned potential PET-OMat"}, "ground_state": {"method": "r²SCAN+rVV10", "program": "our DFT code", "energy_above_hull_meV_per_atom": 14, "magnetic_order": "none"}, "repeats": [{"of": "the study of a defect in HSE06", "report": ["Our DFT code repeated one HSE06 run for each charge that counts, on the structure that was picked from VASP's runs, with its own PAW files. Counting from the valence-band top, it has no level in the gap, where VASP has (+2/0) at 0.03 eV. VASP's values are in brackets. The gap, the step from the supercell's k-point to the true valence-band top and the permittivity weren't repeated. Our DFT code's orbitals weren't examined, so VASP's runs decide which states count.", "VASP finds no acceptor level, and the states that our DFT code repeated give none."], "run_times": {"this_calculation": ["Our DFT code, HSE06 single point, 5 runs (1 k-point): from 37 s (48 atoms) to 99 s (47 atoms) on 16 vCPUs, summing to 5.6 min.", "pydefect, finite-size charge corrections, 3 runs: 2 to 3 s each on 4 vCPUs (AMD EPYC), summing to 7 s.", "Our DFT code, r²SCAN+rVV10 single point with band energies (4 atoms, 196 k-points, bands at 26 k-points): 11 s on 4 vCPUs (Intel Xeon).", "Together these used 91 vCPU-minutes."]}}], "notes_on_the_results": {"notes": ["VASP then ran HSE06 on four of the defect's structures and on the perfect cell, with the atoms held. Those are the states that were stable in r²SCAN or might become so, and the hybrid hasn't tested any other charge. The valence-band top is the perfect cell's highest level, moved by r²SCAN's step from its k-point to the true top, and the gap of 0.9 eV is HSE06's by our DFT code. These values leave out spin–orbit coupling, which narrows the ground state's gap by 0.20 eV.", "As the Fermi level rises through the gap, the defect's charge goes from +2 to 0. (+2/0) lies 0.03 eV above the valence-band top and 0.88 eV below the conduction-band bottom. It takes more than one electron at once, and there the charge +1 lies at most 0.03 eV higher (which is what a free hole adds to the charge of 0), so the size of any negative U isn't known. No negative state was found to be stable in the gap (though the crossing (0/−1) lies only 0.21 eV inside the conduction band).", "Counting from the valence-band top, the study from r²SCAN+rVV10's energies, in the same gap, has (0/−1) at 0.87 eV; (−1/−2) at 0.89 eV.", "At a charge of +2, its nearest Ga (at first 2.33 Å away) moves about 0.5 Å outwards, and its 3 nearest Cd (at first 2.60 Å away) move about 0.6 Å outwards. At a charge of 0, its nearest Ga (at first 2.33 Å away) moves about 0.6 Å inwards, and its 3 nearest Cd (at first 2.60 Å away) move by up to 0.5 Å outwards and 0.5 Å inwards.", "That near the valence-band top, and at so high a charge, (+2/0) may not lie in the gap at all, given the error of the correction for the cell's size."]}, "run_times": {"this_property": ["Our DFT code, r²SCAN single point, 2 runs (4 atoms): 6 s (108 k-points) and 8 s (392 k-points) on 4 vCPUs (AMD EPYC).", "Our DFT code, r²SCAN single point with band energies, 4 runs (4 atoms): from 5 s (196 k-points, bands at 4 k-points) to 13 s (242 k-points, bands at 150 k-points) on 4 vCPUs (AMD EPYC), summing to 32 s.", "Our DFT code, HSE06 single point with band energies (4 atoms, 196 k-points, bands at 1 k-point): 36 s on 16 vCPUs (AMD EPYC).", "Our DFT code, r²SCAN DFPT Γ-point phonons, permittivity and Born charges with their ground state (4 atoms, 392 k-points, further k-points of its own for the field's response): 1.7 min on 4 vCPUs (AMD EPYC).", "pydefect, finite-size charge corrections, 18 runs: 2 to 4 s each on 4 vCPUs, summing to 56 s.", "Its runs, timed or not, include those on the perfect crystal, and the semilocal search for the defect's structures."]}}